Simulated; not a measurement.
{"fragment": "CH3CHCH", "formula": "C3H5", "face": "Ru(10-11)", "about": "Part of a network of reactions for the thermal atomic layer deposition of Ru on itself. The slab was cut from the crystal at rev-vdW-DF2's lattice (a = 2.711, c = 4.276 Å), and is 6.5 Å thick, with its lowest 50% of atoms held. In rev-vdW-DF2 its surface energy is 10% above that of the lowest face that was tried, (0001). In rev-vdW-DF2's tests of this slab with Cl, CO and an adatom, a finer k-mesh than the energies' moved an energy of adsorption by up to 0.02 eV (1.0%), a wider cell (where the site was the same) by 0.008 eV (0.4%), and more held layers by 0.09 eV (4.8%), where the percentages are of those energies' mean size.", "method": "Plane-wave PAW DFT. rev-vdW-DF2 made the structures and vibrations, from starts that learned potentials proposed, and r²SCAN+rVV10, optB88-vdW and RPBE are single points on those structures. optB88-vdW is close kin to rev-vdW-DF2, so their agreement shows little, and RPBE has no dispersion, so it binds large fragments too weakly. A star marks what is adsorbed. Each fragment is alone in its cell on a clean face, where a film that grows is crowded and rough. Energies are electronic, with no zero-point energy unless they say so. The slab is Ru56, with its lowest 28 atoms held, in a cell of 0.93 nm² by 25 Å, with a dipole correction. Its k-mesh is 2×2 shifted for structures and 3×3 for energies, which are extrapolated from a Gaussian smearing of 0.2 eV. Each energy had a search for lower electronic states. rev-vdW-DF2's also tested for a magnet, and the other methods have spin only where it found one. Free molecules and solids were relaxed in rev-vdW-DF2 too, in cells and meshes of their own, and each method has one cutoff for them and the slab. Atoms count as bonded within 1.22 times the sum of their covalent radii plus 0.1 Å, and hollows of different stacking aren't told apart. Wavenumbers are with the slab held still, so by the reduced mass the stretch of a bond to one of its atoms is too low, by up to about half where that atom is much the lighter.", "search": "The learned potential PET-MAD relaxed 112 starts, which were made by docking it at random sites. It then tried 64 changes to the lowest. Another learned potential relaxed 144 more starts. DFT relaxed 5 of the proposed structures.", "known_errors": ["Against 9 binding energies of H, O and small molecules on Ru, Rh and Ir, derived from measurements, the mean absolute error was 0.33 eV (29% of the mean size) in rev-vdW-DF2, 0.49 (43%) in r²SCAN+rVV10, 0.33 (29%) in optB88-vdW and 0.29 (25%) in RPBE. In rev-vdW-DF2, all of them were too strong. RPBE's error is mostly that of NH₃ and two alkanes, which it binds too weakly or not at all. In rev-vdW-DF2, 7 differences between them of over 0.2 eV (0.61 on average) were 25% off, and 100% had the right sign. So rev-vdW-DF2 missed our pass mark (0.2 eV and 25%, with differences under 50% off and 85% right in sign). Trends between faces are barely tested. No measured case had a halogen, a precursor or a large ligand, or was on Mo or a compound.", "A random 75 early fragments were searched again, about three times as hard and from another seed. In rev-vdW-DF2 that found a state over 0.1 eV lower (3% of a mean formation energy) in 6 of them, by at most 0.8 eV. The larger ones among them had had about 50 to 65 starts on PET-MAD, where later ones have 112."], "first_starts_that_became_something_else_on_PET-MAD": {"CH3CCH* + H*": 5}, "formation_energy_eV": {"reaction": "3 CH4(g) → CH3CHCH* + 3.5 H2(g)", "rev-vdW-DF2": 1.52, "r²SCAN+rVV10": 1.65, "optB88-vdW": 1.6, "RPBE": 2.62, "range": "1.10 eV, 60% of their mean size (0.13 eV without RPBE)", "signs": "agree"}, "in_rev-vdW-DF2": {"bonded": "C to 3 Ru; H to 1 Ru; C to 1 Ru", "bonds_to_the_slab_Å": {"C1–Ru(s)": [2.04, 2.16, 2.21], "H2–Ru(s)": [1.91], "C3–Ru(s)": [2.25]}, "own_bonds_Å": {"C1–H2": 1.18, "C1–C3": 1.42, "C3–H4": 1.1, "C3–C5": 1.51, "C5–H6": 1.1, "C5–H7": 1.1, "C5–H8": 1.1}, "bader_charge_e": -0.39, "bader_charges_e": {"C1": -0.41, "H2": -0.0, "C3": -0.09, "H4": 0.04, "C5": 0.03, "H6": 0.02, "H7": 0.01, "H8": 0.01}, "work_function_eV": {"clean": 5.2, "with_it": 4.65}, "d_band_centre_of_the_bonded_atoms_when_clean_eV": -1.38, "largest_move_of_a_slab_atom_Å": 0.1, "wavenumbers_cm-1": "62 110 179 235 253 327 415 563 698 772 903 992 1041 1186 1259 1343 1351 1421 1434 2208 2910 2983 2995 3017", "poses_and_their_eV_above_it_on_the_structures_mesh": [["C to 3 Ru; H to 1 Ru; C to 1 Ru", 0.0], ["C to 3 Ru; H to 1 Ru; C to 1 Ru", 0.02], ["C to 2 Ru (×2); H to 1 Ru", 0.08], ["C to 2 Ru (×2); H to 1 Ru", 0.13]], "structure_Å": "C1 0.00 0.00 1.39; H2 0.51 -0.97 1.83; C3 0.28 1.14 2.19; H4 -0.54 1.86 2.33; C5 1.33 1.14 3.27; H6 1.77 2.14 3.39; H7 0.88 0.86 4.24; H8 2.14 0.43 3.04; Ru(s) -1.22 -0.02 -0.25; Ru(s) 1.01 -1.43 0.04; Ru(s) 1.02 1.39 0.08"}, "run_times": ["a search for a fragment's poses with the learned potential PET-MAD (64 atoms): 387 s on 16 vCPUs (AMD EPYC).", "relaxations with a learned potential, and not DFT (64 atoms): 20 s on one shared H100.", "rev-vdW-DF2 relaxation of a slab, 6 runs (56 to 64 atoms): 27 to 171 s each on 16 vCPUs (AMD EPYC, Intel Xeon).", "rev-vdW-DF2 single point on a slab, with a search for lower electronic states, 3 runs (56 to 64 atoms): 19 to 498 s each on 16 vCPUs (AMD EPYC, Intel Xeon).", "r²SCAN+rVV10 single point on a slab, with a search for lower electronic states, 2 runs (56 to 64 atoms): 107 to 269 s each on 16 vCPUs (AMD EPYC, Intel Xeon).", "optB88-vdW single point on a slab, with a search for lower electronic states, 2 runs (56 to 64 atoms): 61 to 68 s each on 16 vCPUs (Intel Xeon).", "RPBE single point on a slab, with a search for lower electronic states, 2 runs (56 to 64 atoms): 29 to 56 s each on 16 vCPUs (AMD EPYC, Intel Xeon).", "rev-vdW-DF2 force constants of an adsorbate by finite differences in the DFT code, 2 runs (64 atoms): 437 to 440 s each on 16 vCPUs (AMD EPYC, Intel Xeon)."]}